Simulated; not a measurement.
{"formula": "Cr2MnCo", "space_group": "Pmmm", "property": "magnetic ground state among collinear orders", "method": {"name": "r²SCAN", "program": "dft", "known_error": "On metals of V to Ni other than oxides and halides in our tests, it told rightly whether a magnet has a net moment or is an antiferromagnet in 82 of 96, made strong magnets' net moments 14% too large on average, and gave moments to 13 of 22 that have no magnetic order. Its competing phases and elements may have used any of our builds. Put on one zero, their energies agreed within 0.13 meV per atom in nine of ten, but about one magnetic run in fifty ended in another state."}, "notes": ["The moments are spins alone, and a site's is that within a sphere whose radius is about 0.4 of its atom's shortest bond.", "A label such as Cr1 counts that element's sites, in the structure's order.", "The polarisation is averaged over about 0.1 eV.", "Moments that are too large can reverse the polarisation's sign, as they do in iron.", "r²SCAN puts the magnetic metals Cr, Fe and Co too low in energy beside many of their compounds, so one that has been made can seem unstable, most of all where that element is among its competing phases.", "In our tests r²SCAN made most magnetic metals' net moments too large, a few by over half. A weak moment can be several times too large, and even a large one may not be real.", "r²SCAN's large moments on Cr made several metals' volumes over 5% too large in our tests."], "caution": "Some of these results are doubtful; see the notes after them.", "structure": {"cell": {"a": 2.958, "b": 4.056, "c": 4.12}, "sites": [["Cr", "1a", 0, 0, 0], ["Cr", "1f", 0.5, 0.5, 0], ["Mn", "1d", 0.5, 0, 0.5], ["Co", "1g", 0, 0.5, 0.5]], "relaxed_in": "r²SCAN", "starting_structure": "a calculated one from the Alexandria database"}, "values": {"magnetic_order": "ferrimagnetic", "kind_of_order_is_decided_in_this_method": true, "net_moment_μB_per_formula_unit": 4.08, "magnetisation_T": 0.96, "site_moments_μB": {"Cr1": -2.62, "Cr2": 2.38, "Mn": 3.26, "Co": 1.26}, "spin_polarisation_at_fermi_level_percent": 81, "list_of_orders": [{"order": "the ground state's order (spins opposed in all of the Cr1–Cr2 pairs at 2.51 Å, all of the Cr1–Mn pairs at 2.54 Å and all of the Co–Cr1 pairs at 2.89 Å)", "energy_meV_per_magnetic_atom": 0}, {"order": "spins opposed in all of the Cr1–Cr2 pairs at 2.51 Å, half of the Cr1–Mn pairs at 2.54 Å and half of the Co–Cr1 pairs at 2.89 Å (1.7 μB on Co)", "energy_meV_per_magnetic_atom": 169}, {"order": "spins opposed in half of the Cr1–Cr2 pairs at 2.51 Å, all of the Cr1–Mn pairs at 2.54 Å and half of the Co–Cr1 pairs at 2.89 Å (1.9 μB on Cr)", "energy_meV_per_magnetic_atom": 253}]}, "ground_state": {"method": "r²SCAN", "program": "dft", "energy_above_hull_meV_per_atom": 83}, "notes_on_the_results": {"notes": ["By their coarse meshes of k-points, the list's energies can be several meV off.", "Spins are opposed in all of the Cr1–Cr2 pairs at 2.51 Å and in none of the Co–Cr2 pairs at 2.54 Å.", "This is the lowest state found from 23 collinear starts. The list's distances and energies, per Cr or Mn or Co atom, are from rougher runs with fewer k-points, on the structure relaxed from parallel spins. Some spins of a parallel start turned over by themselves, so there is no relaxed parallel state to compare with. The list leaves out further states, from +288 up."]}}